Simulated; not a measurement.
{"formula": "Na4RuN3", "space_group": "Cc", "property": "band gap", "method": {"name": "HSE06, without phonons or spin–orbit coupling", "program": "dft", "known_error": "In our one test on a magnet of a 4d or 5d metal HSE06's gap was about 2 eV wider than the measured one, and in 44 magnetic insulators of 3d metals it missed by 0.7 eV on average."}, "notes": ["An atomic sphere holds only a third to three quarters of a 4d or 5d ion's spin.", "Coordinates of k are in the reciprocal axes of the conventional cell.", "The remaining notes are on the crystal's structure and ground state.", "r²SCAN can choose the wrong magnetic order, or give one to a crystal that really has none."], "caution": "Some of these results are doubtful; see the notes after them.", "structure": {"cell": {"a": 10.839, "b": 5.959, "c": 8.662, "beta": 114.22}, "sites": [["Na", "4a", 0, 0.1526, 0], ["Na", "4a", 0.0783, 0.3087, 0.678], ["Na", "4a", 0.1921, 0.1678, 0.4074], ["Na", "4a", 0.279, 0.3274, 0.0711], ["Ru", "4a", 0.4074, 0.1541, 0.79], ["N", "4a", 0.0623, 0.4982, 0.9166], ["N", "4a", 0.2496, 0.0159, 0.6961], ["N", "4a", 0.4471, 0.4279, 0.7417]], "relaxed_in": "r²SCAN", "starting_structure": "a guess, made by putting other elements into another crystal's structure, and relaxing or resizing it with learned potentials"}, "values": {"band_gap_eV": 1.75, "gap_type": "indirect", "valence_top_at": "zone-boundary point k = (0.5, 0.5, 0)", "conduction_bottom_at": "Γ", "least_direct_gap_eV": 1.81, "least_direct_gap_at": "zone-boundary point k = (0.5, 0.5, 0)", "sizes_of_the_largest_moments_within_atomic_spheres_μB": {"Ru": 0.31, "N": 0.29}}, "ground_state": {"method": "r²SCAN", "program": "dft", "energy_above_hull_meV_per_atom": 0, "band_gap_eV": 0.59, "magnetic_order": "antiferromagnetic"}, "notes_on_the_results": {"notes": ["HSE06 can hold up moments and open a false gap in a compound of a 4d or 5d metal that is really a metal, as many ruthenates and molybdates are.", "The remaining notes are on the crystal's structure and ground state.", "The ground state leaves out spin–orbit coupling, which is strong on Ru, and can change or remove the moments, and with them the order and any gap."]}, "run_times": {"this_property": ["HSE06 single point with band energies (16 atoms, 30 k-points, bands at 7 k-points, spin-polarised): 75 s on 16 vCPUs (Intel Xeon)."]}}